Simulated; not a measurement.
{"formula": "PdS2", "space_group": "Pbca", "property": "electric field gradients and quadrupole couplings", "method": {"name": "r²SCAN+rVV10", "program": "dft", "known_error": "In our tests on 74 crystals, 83 quadrupole couplings of various elements lay typically 10% from the measured ones, and within 25% four times in five, though small ones can be far off."}, "notes": ["The gradients are for atoms at rest. Vzz is the tensor's principal value of largest size. A coupling is the size of eQVzz/h, for the isotope's tabulated quadrupole moment Q (Stone, IAEA, INDC(NDS)-0833, 2021)."], "caution": "The crystal's structure or ground state is in some doubt; see the notes after the results.", "structure": {"cell": {"a": 5.479, "b": 5.562, "c": 7.512}, "sites": [["Pd", "4a", 0, 0, 0], ["S", "8c", 0.1049, 0.1104, 0.4175]], "relaxed_in": "r²SCAN+rVV10", "starting_structure": "a measured one from the Crystallography Open Database"}, "values": {"sites": {"Pd": {"Vzz_1e21_V_per_m2": null}, "S": {"Vzz_1e21_V_per_m2": 18.3, "asymmetry": 0.53, "Vzz_axis": "towards a neighbouring S", "isotope": "33S", "quadrupole_coupling_size_MHz": 30.8, "highest_NQR_line_MHz": 16.1}}}, "ground_state": {"method": "r²SCAN+rVV10", "program": "dft", "energy_above_hull_meV_per_atom": 0, "magnetic_order": "none"}, "notes_on_the_results": {"notes": ["In 10²¹ V/m², Vzz comes out as −8.42 (asymmetry 0.17) at Pd. That isn't given as a value, since it's what is left of large parts that cancel, on which our codes have disagreed.", "By Löwdin's projections, S's p orbital along the axis of Vzz holds 1.08 electrons, and the two across it 1.60 each on average. These counts move charge from anions to cations, so they compare only between sites with like neighbours, and to about 0.03 electron. They can explain a change of tens of percent in a gradient, but no smaller one.", "The remaining notes are on the crystal's structure and ground state.", "Learned potentials relaxed some other structures of this formula and put them higher, and DFT didn't calculate them, so one may still be lower.", "In r²SCAN+rVV10, a gap as narrow as this crystal's is often half the real one, or less."]}, "run_times": {"this_property": ["r²SCAN+rVV10 single point with electric field gradients (12 atoms, 200 k-points): 14 s on 4 vCPUs (Intel Xeon).", "r²SCAN+rVV10 single point (12 atoms, 200 k-points): 21 s on 4 vCPUs (Intel Xeon).", "Together these used 2.3 vCPU-minutes."]}}